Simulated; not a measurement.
{"formula": "Mg3Ni2Zn", "space_group": "Fd-3m", "property": "electric field gradients and quadrupole couplings", "method": {"name": "r²SCAN", "program": "our DFT code", "known_error": "In our tests on 74 crystals, 83 quadrupole couplings of various elements lay typically 10% from the measured ones, and within 25% four times in five, though small ones can be far off."}, "notes": ["The gradients are for atoms at rest. Vzz is the tensor's principal value of largest size. A coupling is the size of eQVzz/h, for the isotope's tabulated quadrupole moment Q (Stone, IAEA, INDC(NDS)-0833, 2021).", "The gradient at Ni is less sure than the known error says. In our repeats of gradients over 0.3 × 10²¹ V/m² that passed our other checks, our DFT code's and VASP's sizes differed by over a quarter at 17 of 48 sites of Ni and 12 of 44 of Ir, against 4% of all others."], "caution": "Some of these results are doubtful; see the notes after them.", "structure": {"origin_choice": 2, "cell": {"a": 11.407}, "sites": [["Mg", "48f", 0.4269, 0.125, 0.125], ["Ni", "32e", 0.2052, 0.2052, 0.2052], ["Zn", "16c", 0, 0, 0]], "relaxed_in": "r²SCAN", "starting_structure": "a guess, made by putting other elements into another crystal's structure, and relaxing or resizing it with learned potentials"}, "values": {"sites": {"Mg": {"Vzz_1e21_V_per_m2": -1.33, "asymmetry": 0.47, "isotope": "25Mg", "quadrupole_coupling_size_MHz": 6.4, "highest_NQR_line_MHz": 1.85}, "Ni": {"Vzz_1e21_V_per_m2": -1.19, "asymmetry": 0.0, "isotope": "61Ni", "quadrupole_coupling_size_MHz": 4.67, "highest_NQR_line_MHz": 2.33}, "Zn": {"Vzz_1e21_V_per_m2": -4.77, "asymmetry": 0.0, "Vzz_axis": "along ⟨111⟩", "isotope": "67Zn", "quadrupole_coupling_size_MHz": 14.1, "highest_NQR_line_MHz": 4.22}}}, "ground_state": {"method": "r²SCAN", "program": "our DFT code", "energy_above_hull_meV_per_atom": 0, "magnetic_order": "none"}, "notes_on_the_results": {"notes": ["Among the atoms of Zn, Vzz lies along 4 different directions.", "At Mg and Ni, a coarser mesh of k-points may change the gradient by up to a quarter, or by 0.04 × 10²¹ V/m² where it is small."]}, "run_times": {"this_property": ["Our DFT code, r²SCAN single point with electric field gradients (24 atoms, 8×8×8 k-mesh): 14 s on 16 vCPUs (AMD EPYC).", "Our DFT code, r²SCAN single point with electric field gradients (24 atoms, 6×6×6 k-mesh): 16 s on 4 vCPUs (AMD EPYC).", "Together these used 4.8 vCPU-minutes."]}}